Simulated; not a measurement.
{"fragment": "CH3CH2CH2CH", "formula": "C4H8", "face": "Rh(211)", "about": "Part of a network of reactions for the thermal atomic layer deposition of Rh on itself. The slab was cut from the crystal at rev-vdW-DF2's lattice (a = 3.811 Å), and is 8.4 Å thick, with its lowest 50% of atoms held. It has (111) terraces three atoms wide, between (100) steps. In rev-vdW-DF2's tests of this slab with Cl, CO and an adatom, a finer k-mesh than the energies' moved an energy of adsorption by up to 0.02 eV (1.3%), a wider cell (where the site was the same) by 0.006 eV (0.4%), and more held layers by 0.03 eV (1.7%), where the percentages are of those energies' mean size. The clean slab has no moment in rev-vdW-DF2, but r²SCAN+rVV10 has a magnetic state that is 2 meV an atom lower, which isn't used.", "method": "Plane-wave PAW DFT. rev-vdW-DF2 made the structures and vibrations, from starts that learned potentials proposed, and r²SCAN+rVV10, optB88-vdW and RPBE are single points on those structures. optB88-vdW is close kin to rev-vdW-DF2, so their agreement shows little, and RPBE has no dispersion, so it binds large fragments too weakly. A star marks what is adsorbed. Each fragment is alone in its cell on a clean face, where a film that grows is crowded and rough. Energies are electronic, with no zero-point energy unless they say so. The slab is Rh72, with its lowest 36 atoms held, in a cell of 1.07 nm² by 25 Å, with a dipole correction. Its k-mesh is 2×2 shifted for structures and 3×3 for energies, which are extrapolated from a Gaussian smearing of 0.2 eV. Each energy had a search for lower electronic states. rev-vdW-DF2's also tested for a magnet, and the other methods have spin only where it found one. Free molecules and solids were relaxed in rev-vdW-DF2 too, in cells and meshes of their own, and each method has one cutoff for them and the slab. Atoms count as bonded within 1.22 times the sum of their covalent radii plus 0.1 Å, and hollows of different stacking aren't told apart. Wavenumbers are with the slab held still, so by the reduced mass the stretch of a bond to one of its atoms is too low, by up to about half where that atom is much the lighter.", "search": "The learned potential PET-MAD relaxed 112 starts, which were made by docking it at random sites. It then tried 64 changes to the lowest. Another learned potential relaxed 144 more starts. DFT relaxed 5 of the proposed structures.", "known_errors": ["Against 9 binding energies of H, O and small molecules on Ru, Rh and Ir, derived from measurements, the mean absolute error was 0.33 eV (29% of the mean size) in rev-vdW-DF2, 0.49 (43%) in r²SCAN+rVV10, 0.33 (29%) in optB88-vdW and 0.29 (25%) in RPBE. In rev-vdW-DF2, all of them were too strong. RPBE's error is mostly that of NH₃ and two alkanes, which it binds too weakly or not at all. In rev-vdW-DF2, 7 differences between them of over 0.2 eV (0.61 on average) were 25% off, and 100% had the right sign. So rev-vdW-DF2 missed our pass mark (0.2 eV and 25%, with differences under 50% off and 85% right in sign). Trends between faces are barely tested. No measured case had a halogen, a precursor or a large ligand, or was on Mo or a compound.", "A random 75 early fragments were searched again, about three times as hard and from another seed. In rev-vdW-DF2 that found a state over 0.1 eV lower (3% of a mean formation energy) in 6 of them, by at most 0.8 eV. The larger ones among them had had about 50 to 65 starts on PET-MAD, where later ones have 112."], "first_starts_that_became_something_else_on_PET-MAD": {"CH3CH2CH2C* + H*": 4, "cyclo[CH(CH3)CH2CH2]*": 1, "CH3CH2CHCH2*": 1}, "formation_energy_eV": {"reaction": "4 CH4(g) → CH3CH2CH2CH* + 4 H2(g)", "rev-vdW-DF2": 2.0, "r²SCAN+rVV10": 2.17, "optB88-vdW": 1.96, "RPBE": 3.31, "range": "1.35 eV, 57% of their mean size (0.21 eV without RPBE)", "signs": "agree"}, "in_rev-vdW-DF2": {"bonded": "C to 2 Rh", "bonds_to_the_slab_Å": {"C1–Rh(s)": [2.03, 2.03]}, "own_bonds_Å": {"C1–C3": 1.5, "C3–C6": 1.54, "C6–C9": 1.53}, "bader_charge_e": -0.16, "bader_charges_e": {"C1": -0.25, "C3": 0.04, "C6": 0.05, "C9": 0.02}, "work_function_eV": {"clean": 5.15, "with_it": 4.81}, "d_band_centre_of_the_bonded_atoms_when_clean_eV": -1.6, "largest_move_of_a_slab_atom_Å": 0.09, "wavenumbers_cm-1": "38 55 83 97 192 212 244 354 396 530 646 717 825 860 971 1011 1038 1053 1149 1206 1246 1268 1299 1355 1384 1424 1436 1443 2824 2856 2893 2901 2906 2944 2976 3005", "poses_and_their_eV_above_it_on_the_structures_mesh": [["C to 2 Rh", 0.0], ["C to 2 Rh", 0.06]], "structure_Å": "C1 0.00 0.00 1.51; H2 -0.47 -0.65 2.29; C3 0.88 1.08 2.08; H4 1.14 1.82 1.30; H5 0.31 1.63 2.86; C6 2.19 0.54 2.70; H7 2.73 -0.03 1.92; H8 1.95 -0.17 3.50; C9 3.07 1.67 3.22; H10 4.01 1.28 3.64; H11 3.34 2.36 2.40; H12 2.56 2.25 4.00; Rh(s) -1.37 0.41 0.08; Rh(s) 0.66 -1.25 0.06"}, "run_times": ["a search for a fragment's poses with the learned potential PET-MAD (84 atoms): 607 s on 16 vCPUs (Intel Xeon).", "relaxations with a learned potential, and not DFT (84 atoms): 29 s on one shared H100.", "rev-vdW-DF2 relaxation of a slab, 6 runs (72 to 84 atoms): 34 to 358 s each on 16 vCPUs (AMD EPYC, Intel Xeon).", "rev-vdW-DF2 single point on a slab, with a search for lower electronic states, 3 runs (72 to 84 atoms): 25 to 392 s each on 16 vCPUs (AMD EPYC).", "r²SCAN+rVV10 single point on a slab, with a search for lower electronic states, 2 runs (72 to 84 atoms): 122 to 255 s each on 16 vCPUs (AMD EPYC, Intel Xeon).", "optB88-vdW single point on a slab, with a search for lower electronic states, 2 runs (72 to 84 atoms): 38 to 125 s each on 16 vCPUs (AMD EPYC, Intel Xeon).", "RPBE single point on a slab, with a search for lower electronic states, 2 runs (72 to 84 atoms): 29 to 40 s each on 16 vCPUs (AMD EPYC).", "rev-vdW-DF2 force constants of an adsorbate by finite differences in the DFT code, 2 runs (84 atoms): 622 to 689 s each on 16 vCPUs (AMD EPYC)."]}